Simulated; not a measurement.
{"formula": "La3RhAl3Si2", "space_group": "P-62m", "property": "relaxed structure and formation energy", "method": {"name": "r²SCAN", "program": "dft", "known_error": "On alloys and other crystals with few anions or none in our tests, it missed measured formation enthalpies by 0.05 eV per atom and volumes by 1.5% on average. Its competing phases and elements may have used any of our builds. Put on one zero, their energies agreed within 0.13 meV per atom in nine of ten, but about one magnetic run in fifty ended in another state."}, "notes": ["A learned potential took the relaxation's first steps, and DFT finished it. No distortion of lower symmetry was looked for, except any that an order of spins or orbitals brings, so the crystal may be unstable against one.", "The hull is built from a list of measured and predicted phases of these elements, in the same method. Most of those were relaxed by a learned potential and then loosely by DFT, which in a few left the potential's cell as it was.", "In our tests the cohesive energies of 22 transition metals missed by 0.4 eV per atom on average, and a compound carries its elements' errors in proportion.", "The states at the Fermi level are averaged over about 0.1 eV.", "The formation energy is relative to double hcp La, fcc Rh, fcc Al and diamond Si.", "Our list of phases has no other structure of this formula, so none was compared."], "structure": {"cell": {"a": 7.217, "c": 4.415}, "sites": [["La", "3f", 0.412, 0, 0], ["Rh", "1a", 0, 0, 0], ["Al", "3g", 0.7772, 0, 0.5], ["Si", "2d", "1/3", "2/3", 0.5]], "relaxed_in": "r²SCAN", "before_relaxation": {"source": "a calculated one from the Alexandria database", "space_group": "P-62m", "cell": {"a": 7.214, "c": 4.402}, "sites": [["La", "3f", 0.4122, 0, 0], ["Rh", "1a", 0, 0, 0], ["Al", "3g", 0.7742, 0, 0.5], ["Si", "2d", "1/3", "2/3", 0.5]]}}, "values": {"formation_energy_eV_per_atom": -0.767, "energy_above_hull_meV_per_atom": 51, "cohesive_energy_eV_per_atom": 4.92, "band_gap_eV": 0.0, "states_at_fermi_level_per_eV_per_atom": 0.33, "unenhanced_sommerfeld_coefficient_mJ_per_K2_per_mol_of_atoms": 0.77, "density_g_per_cm3": 5.48, "volume_Å3_per_atom": 22.13, "magnetic_order": "none", "dimensions_of_bonding": 3, "is_polar": false, "nearest_neighbours_Å": {"Rh–Al": 2.73, "Al–Si": 2.89, "La–Rh": 2.97}, "neighbours": {"La": "1 Rh at 2.97 Å, 4 Si at 3.10 Å, 6 Al (4 at 3.39 and 2 at 3.44 Å) and 4 La at 3.77 Å", "Rh": "6 Al at 2.73 Å and 3 La at 2.97 Å", "Al": "2 Rh at 2.73 Å, 2 Al at 2.79 Å, 2 Si at 2.89 Å and 6 La (4 at 3.39 and 2 at 3.44 Å)", "Si": "3 Al at 2.89 Å and 6 La at 3.10 Å"}, "lowest_mixture_of_other_formulas": [{"formula": "La3Al2Si2", "space_group": "Immm", "share_of_atoms": 0.778, "formation_energy_eV_per_atom": -0.718, "structure_is_by_analogy": true}, {"formula": "RhAl", "space_group": "Pm-3m", "share_of_atoms": 0.222, "formation_energy_eV_per_atom": -1.167, "structure_is_from": "the Materials Project"}], "energy_above_that_mixture_meV_per_atom": 51}, "notes_on_the_results": {"notes": ["No lower state came from starting with parallel spins."]}, "run_times": {"relaxation_and_ground_state": ["The learned potential PET-MAD, first guess at the structure, which DFT may not use (9 atoms): 19 s on 4 vCPUs (AMD EPYC).", "r²SCAN single point, 5 runs (9 atoms): from 8 s (200 k-points, light settings) to 21 s (539 k-points) on 4 vCPUs, summing to 79 s.", "r²SCAN relaxation (9 atoms, 243 k-points, 5 steps): 26 s on 4 vCPUs (Intel Xeon).", "r²SCAN single point with band energies (9 atoms, 324 k-points, bands at 116 k-points): 9 s on 16 vCPUs (AMD EPYC).", "Together these used 11 vCPU-minutes."]}}